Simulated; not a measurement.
{"formula": "Na2CoCl4", "space_group": "Pnma", "property": "relaxed structure and formation energy", "method": {"name": "r²SCAN+U (U = 2.3 eV on Co)", "program": "dft", "known_error": "On oxides and halides with a U in our tests, it missed measured formation enthalpies by 0.03 eV per atom and volumes by 1% on average. Its competing phases and elements may have used one too. Put on one zero, their energies agreed within 0.13 meV per atom in nine of ten, but about one magnetic run in fifty ended in another state."}, "notes": ["A learned potential took the relaxation's first steps, and DFT finished it. No distortion of lower symmetry was looked for, except any that an order of spins or orbitals brings, so the crystal may be unstable against one.", "The hull is built from a list of measured and predicted phases of these elements, in the same method. Most of those were relaxed by a learned potential and then loosely by DFT, which in a few left the potential's cell as it was.", "The energies of the metals with a U, and of O₂, F₂ and Cl₂, each have a shift that is fitted to measured formation enthalpies.", "A label such as Na1 counts that element's sites, in the structure's order.", "The formation energy is relative to bcc Na, Co's fitted energy and Cl₂'s fitted energy.", "In our tests on five chlorides and bromides, the gap in r²SCAN with a U was up to 1.5 eV too narrow.", "r²SCAN+U can choose the wrong magnetic order, or give one to a crystal that really has none."], "caution": "Some of these results are doubtful; see the notes after them.", "values": {"formation_energy_eV_per_atom": -1.647, "energy_above_hull_meV_per_atom": 6, "band_gap_eV": 3.68, "gap_is_direct": true, "least_direct_gap_eV": 3.68, "density_g_per_cm3": 2.33, "volume_Å3_per_atom": 25.13, "magnetic_order": "antiferromagnetic", "kind_of_order_is_decided_in_this_method": false, "net_moment_μB_per_formula_unit": 0.0, "dimensions_of_bonding": 3, "is_polar": false, "nearest_neighbours_Å": {"Co–Cl": 2.27, "Na–Cl": 2.76}, "neighbours": {"Na1": "6 Cl (2 at 2.78, 2 at 2.80 and 2 at 2.82 Å) [NaCl₆ octahedron, angles 80 to 100°]", "Na2": "6 Cl at 2.76 to 2.87 Å [NaCl₆ octahedron, angles 78 to 104°]", "Co": "4 Cl (1 at 2.27, 2 at 2.29 and 1 at 2.30 Å) [CoCl₄ tetrahedron, angles 104 to 115°]", "Cl1": "1 Co at 2.30 Å and 3 Na (1 at 2.76 and 2 at 2.78 Å)", "Cl2": "1 Co at 2.27 Å and 3 Na (2 at 2.80 and 1 at 2.84 Å)", "Cl3": "1 Co at 2.29 Å and 3 Na (1 at 2.80, 1 at 2.82 and 1 at 2.87 Å)"}, "shortest_distances_of_other_pairs_Å": {"Na–Co": 3.53}, "lowest_mixture_of_other_formulas": [{"formula": "NaCl", "space_group": "Fm-3m", "share_of_atoms": 0.571, "formation_energy_eV_per_atom": -2.086, "structure_is_from": "the Materials Project"}, {"formula": "CoCl2", "space_group": "R-3m", "share_of_atoms": 0.429, "formation_energy_eV_per_atom": -1.074, "structure_is_from": "the Materials Project"}], "energy_above_that_mixture_meV_per_atom": 6}, "structure": {"cell": {"a": 13.681, "b": 8.031, "c": 6.403}, "sites": [["Na", "4a", 0, 0, 0], ["Na", "4c", 0.2308, 0.25, 0.4912], ["Co", "4c", 0.4089, 0.25, 0.9102], ["Cl", "4c", 0.0631, 0.25, 0.7321], ["Cl", "4c", 0.4089, 0.25, 0.2646], ["Cl", "8d", 0.1658, 0.5247, 0.2598]], "relaxed_in": "r²SCAN+U (U = 2.3 eV on Co)", "before_relaxation": {"source": "a calculated one from the Materials Project", "space_group": "Pnma", "cell": {"a": 13.599, "b": 8.037, "c": 6.339}, "sites": [["Na", "4a", 0, 0, 0], ["Na", "4c", 0.2294, 0.25, 0.4829], ["Co", "4c", 0.4087, 0.25, 0.9059], ["Cl", "4c", 0.063, 0.25, 0.7329], ["Cl", "4c", 0.409, 0.25, 0.2602], ["Cl", "8d", 0.1665, 0.5271, 0.2563]]}}, "notes_on_the_results": {"notes": ["The lowest orders that were compared lie within 1 meV per magnetic atom of each other, so in this method the crystal would order only below about 10 K, if at all, unless other pairs of spins couple more strongly.", "Through its 6 Cl, Na1 shares edges with 4 Na and 2 Co, and corners with 4 Na (Na–Cl–Na 121 to 127°) and 2 Co. Through its 6 Cl, Na2 shares edges with 2 Na and 1 Co, and corners with 8 Na (Na–Cl–Na 121 to 131°) and 4 Co. Through its 4 Cl, Co shares edges with 3 Na, and corners with 6 Na.", "Another structure of this formula, one built by analogy in space group Cmmm, lies 4 meV per atom above the crystal, which counts as a tie, and its volume is about 6% smaller.", "The relaxed crystal is itself among the listed phases, one from the Materials Project, and the Materials Project or the COD lists a sample in its space group.", "The magnetic order is undecided, since the lowest states are too close to rank with confidence.", "The gap depends on the order: in r²SCAN+U and on the same k-points, another state, with a net moment of 3.0 μB per formula unit, has a gap that is 0.11 eV narrower.", "Occupations of the d shells' natural orbitals, out of 1 for each spin, with U = 2.3 eV on Co: Co, majority 1.00 × 5 and minority 0.99 × 2, 0.11 × 2, 0.10.", "The electrons with a U may settle in several states, and this is the lowest that a search found in this cell.", "The band gap is direct, at Γ."]}, "run_times": {"relaxation_and_ground_state": ["The learned potential PET-OMat, first guess at the structure, which DFT may not use (28 atoms): 10 s on 4 vCPUs (Intel Xeon).", "r²SCAN+U single point, 11 runs (28 atoms): from 23 s (8 k-points, spin-polarised, light settings) to 56 s (18 k-points, spin-polarised, light settings) on 4 vCPUs (AMD EPYC), summing to 7.0 min.", "r²SCAN+U single point, 12 runs (spin-polarised): from 17 s (28 atoms, 18 k-points, light settings) to 47 s (28 atoms, 24 k-points, light settings) on 16 vCPUs, summing to 5.3 min.", "r²SCAN+U search for the lowest filling of the orbitals, 2 runs (28 atoms, 4 k-points, spin-polarised, light settings): 34 s to 2.5 min each on 4 vCPUs (AMD EPYC).", "r²SCAN+U relaxation (28 atoms, 18 k-points, spin-polarised, 5 steps): 24 s on 16 vCPUs (AMD EPYC).", "r²SCAN+U single point with band energies, 2 runs (28 atoms, 60 k-points, spin-polarised): 58 s (bands at 7 k-points) and 2.1 min (bands at 80 k-points) on 16 vCPUs (AMD EPYC).", "Together these used 3.0 vCPU-hours."]}}